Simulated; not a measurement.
{"material": "amorphous Al₀.₆Si₀.₄O₁.₇ on monolayer WS₂", "family": "amorphous insulators on monolayer channels", "design": {"channel": "WS2", "host": "Al", "guest": "Si", "share": 0.4, "nitrogen": 0}, "what": "one cell of amorphous Al₀.₆Si₀.₄O₁.₇", "formula": "Al26O73Si17", "method": "Quenched from the melt with the learned potential PET-MAD, which also gave the vibrations, and relaxed with its cell in r²SCAN (our DFT code). The gap with vibrations is from one snapshot, so its difference from the gap at rest is noisy. A gap is at Γ. It passes over one filled level for every 20 anions, and up to as many empty ones that are spread over fewer than ten atoms. The optical permittivity is from r²SCAN in VASP.", "check_against_measurements": {"summary": "This method failed its check, against 20 barriers for holes by photoemission on MoS₂ and WS₂ of one or more layers. A change of insulator was 1.31 eV off (root mean square), where 0.5 was allowed and predicting no change gives 1.28. The values were 1.0 eV off, and the worst, one each of TiO₂ and ZnO, 2.5 eV. Three changes of channel on silica were 0.95 eV off, against 0.57. Six conduction edges by internal photoemission were from 0.4 eV too low to 1.4 eV too high. These figures are from before hydrogen was tethered to the anions in the melt. The channel's gap, which the barrier for electrons subtracts, is unchecked, as are the density, the permittivity and the bonds.", "properties": {}}, "caveats": ["By our own rule, a cell is partly crystallised if its cations' strongest Bragg peak is over half a perfect crystal's. Glassy ones have 0.15 to 0.4 of it, and some lie between.", "The hybrid's gaps of these glasses can miss those of real films by about 2 eV either way. Silica's is 9.9 eV against a measured 8.9 (Afanas'ev and Stesmans, 2000)."], "quench_ps": 13.8, "partly_crystallised": false, "density_g_cm3": 2.517, "optical_permittivity_zz": 2.374, "gap_ev": {"r2scan": 4.791, "hse06": 5.903, "dielectric_dependent_pbe0": 8.409, "dielectric_dependent_pbe0_with_vibrations": 8.088}, "cations": {"Al": {"anions_around": 4.192, "median_bond_angstrom": 1.792}, "Si": {"anions_around": 4.0, "median_bond_angstrom": 1.613}}, "largest_force_left_ev_angstrom": 0.032, "structure_from_learned_potential": {"lattice_angstrom": [[11.629, 0.0, 0.0], [0.0, 11.629, 0.0], [0.0, 0.0, 11.629]], "sites_fractional": [["O", 0.1148, 0.052, 0.1271], ["Al", 0.4734, 0.3662, 0.2246], ["O", 0.4308, 0.2607, 0.9674], ["O", 0.6558, 0.1383, 0.6825], ["Al", 0.0564, 0.2648, 0.93], ["O", 0.8682, 0.007, 0.1023], ["Si", 0.9424, 0.8797, 0.3896], ["Si", 0.1067, 0.6533, 0.7826], ["Si", 0.698, 0.4715, 0.5937], ["O", 0.2873, 0.34, 0.7643], ["O", 0.0211, 0.409, 0.9057], ["Al", 0.3051, 0.5923, 0.9002], ["O", 0.0487, 0.4189, 0.172], ["Si", 0.4576, 0.1701, 0.0682], ["O", 0.894, 0.0919, 0.6144], ["Si", 0.0661, 0.5549, 0.2053], ["Al", 0.2044, 0.9603, 0.3733], ["Al", 0.9093, 0.9413, 0.6501], ["O", 0.6233, 0.9829, 0.2394], ["Si", 0.147, 0.5498, 0.4549], ["O", 0.124, 0.7544, 0.6965], ["O", 0.7183, 0.3362, 0.6335], ["O", 0.5393, 0.0694, 0.0214], ["O", 0.225, 0.5756, 0.7632], ["O", 0.7075, 0.9136, 0.9689], ["Si", 0.3782, 0.8412, 0.998], ["O", 0.6467, 0.0188, 0.5072], ["O", 0.0576, 0.9458, 0.3482], ["Si", 0.8313, 0.8878, 0.0443], ["O", 0.8229, 0.5161, 0.5558], ["O", 0.616, 0.474, 0.4811], ["Si", 0.2943, 0.1327, 0.5387], ["O", 0.9654, 0.8544, 0.5309], ["O", 0.2608, 0.0948, 0.41], ["O", 0.3065, 0.4661, 0.9812], ["O", 0.148, 0.7722, 0.1331], ["O", 0.2431, 0.6323, 0.5174], ["Al", 0.8488, 0.6985, 0.2163], ["Si", 0.2448, 0.0155, 0.1227], ["O", 0.3338, 0.1185, 0.1119], ["O", 0.9476, 0.2012, 0.2521], ["Al", 0.579, 0.592, 0.8174], ["Al", 0.0449, 0.7396, 0.029], ["O", 0.9372, 0.8263, 0.9789], ["Al", 0.9254, 0.323, 0.1512], ["Al", 0.1109, 0.8571, 0.5941], ["Si", 0.718, 0.4174, 0.9247], ["O", 0.4749, 0.8604, 0.1039], ["O", 0.8323, 0.9606, 0.3804], ["O", 0.6127, 0.5052, 0.9328], ["O", 0.9351, 0.3374, 0.4654], ["Al", 0.5472, 0.0343, 0.621], ["O", 0.4546, 0.6386, 0.4396], ["O", 0.1804, 0.1424, 0.6139], ["Al", 0.0537, 0.1172, 0.6866], ["Al", 0.8623, 0.2616, 0.3616], ["O", 0.976, 0.635, 0.1325], ["O", 0.815, 0.4746, 0.8445], ["O", 0.9856, 0.5907, 0.7719], ["O", 0.4048, 0.4818, 0.5886], ["Al", 0.3129, 0.3259, 0.9075], ["Al", 0.4797, 0.8001, 0.7484], ["O", 0.2718, 0.9252, 0.0189], ["Al", 0.6049, 0.959, 0.0929], ["Al", 0.3791, 0.3407, 0.6513], ["O", 0.4256, 0.6069, 0.8035], ["O", 0.3389, 0.2694, 0.5161], ["O", 0.4071, 0.8451, 0.8681], ["O", 0.9563, 0.3851, 0.6864], ["O", 0.3957, 0.7474, 0.6332], ["O", 0.8094, 0.3611, 0.2532], ["Si", 0.4832, 0.5104, 0.4674], ["O", 0.771, 0.5755, 0.2238], ["Al", 0.2219, 0.4019, 0.1005], ["Al", 0.3042, 0.3427, 0.3799], ["O", 0.4053, 0.0725, 0.5976], ["O", 0.9183, 0.7585, 0.33], ["O", 0.8071, 0.8918, 0.7386], ["O", 0.0564, 0.9654, 0.6873], ["O", 0.1986, 0.5597, 0.1457], ["Al", 0.3599, 0.7588, 0.4792], ["O", 0.7776, 0.7995, 0.136], ["Al", 0.9764, 0.1013, 0.1377], ["Al", 0.3348, 0.6061, 0.657], ["O", 0.7542, 0.1728, 0.4136], ["Al", 0.6848, 0.8746, 0.8142], ["O", 0.0423, 0.1753, 0.8179], ["Al", 0.7558, 0.1244, 0.56], ["O", 0.1913, 0.2891, 0.0003], ["O", 0.5646, 0.9254, 0.7229], ["O", 0.3451, 0.7179, 0.243], ["O", 0.3119, 0.3571, 0.2191], ["Si", 0.9467, 0.4605, 0.8039], ["O", 0.4326, 0.8646, 0.4003], ["O", 0.0895, 0.5977, 0.3336], ["Si", 0.6382, 0.2709, 0.7305], ["O", 0.2231, 0.8609, 0.4913], ["O", 0.5116, 0.2315, 0.1812], ["O", 0.0417, 0.5327, 0.5418], ["O", 0.1313, 0.6766, 0.92], ["Si", 0.2574, 0.6915, 0.1442], ["O", 0.7744, 0.4042, 0.0564], ["O", 0.1948, 0.4265, 0.4207], ["Al", 0.4142, 0.855, 0.2564], ["O", 0.4418, 0.4115, 0.3725], ["O", 0.6837, 0.2963, 0.8604], ["Al", 0.6994, 0.0224, 0.3612], ["O", 0.5085, 0.3009, 0.7081], ["O", 0.6092, 0.7401, 0.8144], ["O", 0.3344, 0.7008, 0.0199], ["Si", 0.9398, 0.4389, 0.5581], ["O", 0.5892, 0.4507, 0.193], ["O", 0.6331, 0.541, 0.6905], ["Si", 0.7245, 0.4547, 0.185], ["O", 0.962, 0.2258, 0.0431], ["O", 0.2839, 0.9428, 0.2401]]}, "structure_after_r2scan": {"lattice_angstrom": [[11.327, -0.254, -0.444], [-0.254, 12.121, -0.059], [-0.444, -0.059, 11.298]], "sites_fractional": [["O", 0.121, 0.0574, 0.1298], ["Al", 0.4748, 0.3588, 0.2279], ["O", 0.4457, 0.2761, 0.997], ["O", 0.6743, 0.1716, 0.6616], ["Al", 0.0619, 0.2621, 0.9262], ["O", 0.8663, 0.0094, 0.1272], ["Si", 0.9377, 0.87, 0.3859], ["Si", 0.1043, 0.654, 0.7817], ["Si", 0.6874, 0.5082, 0.5848], ["O", 0.2972, 0.3668, 0.7752], ["O", 0.0411, 0.4015, 0.896], ["Al", 0.3367, 0.5827, 0.9097], ["O", 0.0543, 0.424, 0.1575], ["Si", 0.4697, 0.1733, 0.0844], ["O", 0.9104, 0.0827, 0.6056], ["Si", 0.0675, 0.5548, 0.2049], ["Al", 0.2029, 0.955, 0.3662], ["Al", 0.9172, 0.9402, 0.6486], ["O", 0.5858, 0.9518, 0.2425], ["Si", 0.1267, 0.5094, 0.462], ["O", 0.1214, 0.7537, 0.6972], ["O", 0.6533, 0.378, 0.6082], ["O", 0.5714, 0.0969, 0.0421], ["O", 0.2328, 0.5952, 0.7888], ["O", 0.7065, 0.9217, 0.9764], ["Si", 0.3524, 0.8428, 0.9737], ["O", 0.6619, 0.0168, 0.5189], ["O", 0.0489, 0.9464, 0.3462], ["Si", 0.8308, 0.8922, 0.0639], ["O", 0.8146, 0.5008, 0.5303], ["O", 0.5988, 0.5582, 0.4819], ["Si", 0.3021, 0.1357, 0.5395], ["O", 0.9636, 0.8518, 0.5318], ["O", 0.2532, 0.0867, 0.4125], ["O", 0.3211, 0.4703, 0.0013], ["O", 0.1525, 0.7675, 0.1447], ["O", 0.2007, 0.5874, 0.5571], ["Al", 0.8503, 0.69, 0.2143], ["Si", 0.2465, 0.0092, 0.1135], ["O", 0.3464, 0.0991, 0.0848], ["O", 0.9544, 0.2097, 0.2519], ["Al", 0.599, 0.6126, 0.8197], ["Al", 0.0348, 0.7438, 0.0358], ["O", 0.9367, 0.8432, 0.9975], ["Al", 0.9266, 0.3244, 0.1437], ["Al", 0.1171, 0.8528, 0.5948], ["Si", 0.7379, 0.44, 0.9231], ["O", 0.4659, 0.8764, 0.0642], ["O", 0.8124, 0.9235, 0.3703], ["O", 0.6386, 0.527, 0.9383], ["O", 0.8529, 0.2795, 0.498], ["Al", 0.5641, 0.0482, 0.6252], ["O", 0.3845, 0.6309, 0.4244], ["O", 0.1978, 0.15, 0.6242], ["Al", 0.0686, 0.1089, 0.6852], ["Al", 0.8444, 0.2402, 0.3452], ["O", 0.9729, 0.6321, 0.1301], ["O", 0.8486, 0.5057, 0.8734], ["O", 0.0059, 0.5626, 0.7301], ["O", 0.4075, 0.4846, 0.5929], ["Al", 0.3255, 0.3352, 0.9221], ["Al", 0.4765, 0.8171, 0.7435], ["O", 0.2438, 0.9156, 0.0065], ["Al", 0.595, 0.9638, 0.0814], ["Al", 0.3793, 0.3473, 0.6572], ["O", 0.4433, 0.5939, 0.8058], ["O", 0.3429, 0.2696, 0.515], ["O", 0.3706, 0.8427, 0.8381], ["O", 0.9036, 0.3709, 0.6998], ["O", 0.3978, 0.7359, 0.6303], ["O", 0.8169, 0.36, 0.2606], ["Si", 0.4592, 0.5286, 0.4639], ["O", 0.7731, 0.5684, 0.2265], ["Al", 0.2185, 0.4092, 0.1042], ["Al", 0.311, 0.3399, 0.3772], ["O", 0.4187, 0.0777, 0.5936], ["O", 0.9346, 0.7494, 0.3296], ["O", 0.8171, 0.8989, 0.7439], ["O", 0.0758, 0.9638, 0.6855], ["O", 0.2073, 0.5684, 0.1614], ["Al", 0.363, 0.7678, 0.4769], ["O", 0.7763, 0.7942, 0.1408], ["Al", 0.9821, 0.1081, 0.14], ["Al", 0.3274, 0.5992, 0.6645], ["O", 0.7466, 0.1353, 0.3765], ["Al", 0.6944, 0.8848, 0.8178], ["O", 0.0508, 0.1689, 0.816], ["Al", 0.7757, 0.1376, 0.544], ["O", 0.2013, 0.2926, 0.0041], ["O", 0.5681, 0.942, 0.7321], ["O", 0.378, 0.74, 0.2267], ["O", 0.3131, 0.3503, 0.2178], ["Si", 0.9546, 0.4599, 0.8025], ["O", 0.4513, 0.8661, 0.4148], ["O", 0.066, 0.5728, 0.3443], ["Si", 0.6333, 0.2917, 0.7143], ["O", 0.2244, 0.8494, 0.4834], ["O", 0.5039, 0.2211, 0.2187], ["O", 0.0239, 0.4327, 0.5148], ["O", 0.0833, 0.6796, 0.9165], ["Si", 0.2673, 0.6974, 0.145], ["O", 0.7886, 0.4013, 0.0602], ["O", 0.2016, 0.4202, 0.4018], ["Al", 0.4414, 0.8754, 0.2617], ["O", 0.4517, 0.4166, 0.3783], ["O", 0.7016, 0.3308, 0.8412], ["Al", 0.6869, 0.9954, 0.3663], ["O", 0.4955, 0.2785, 0.7245], ["O", 0.6057, 0.7588, 0.8184], ["O", 0.3208, 0.7044, 0.0067], ["Si", 0.8993, 0.3989, 0.5606], ["O", 0.5925, 0.4329, 0.1821], ["O", 0.6779, 0.577, 0.7027], ["Si", 0.731, 0.4482, 0.1866], ["O", 0.9645, 0.2254, 0.0384], ["O", 0.2953, 0.947, 0.2389]]}, "run_times": ["r²SCAN and HSE06 on the channel in our DFT code, 2 runs (3 to 12 atoms): 22 to 28 s each on 16 vCPUs (AMD EPYC, Intel Xeon).", "melt, quench and vibrations of the glass with PET-MAD, 6 runs (116 atoms): 2,317 to 2,415 s each on 4 vCPUs (AMD EPYC).", "r²SCAN relaxation of the glass in our DFT code, 6 runs (116 atoms): 118 to 211 s each on 16 vCPUs (AMD EPYC, Intel Xeon).", "levels of the glass in our DFT code, once with HSE06 and twice with dielectric-dependent PBE0, 6 runs (116 atoms): 167 to 314 s each on 16 vCPUs (AMD EPYC, Intel Xeon).", "melt and quench of the film with PET-MAD, 16 runs (147 atoms): 955 to 2,383 s each on 4 vCPUs (AMD EPYC, Intel Xeon).", "relaxation of the sheet on the film with PET-MAD and D3, 16 runs (183 atoms): 334 to 704 s each on 4 vCPUs (AMD EPYC, Intel Xeon).", "r²SCAN+rVV10 relaxation of the stack in our DFT code, 16 runs (183 atoms): 50 to 267 s each on 16 vCPUs (AMD EPYC, Intel Xeon)."]}